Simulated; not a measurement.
{"material": "amorphous SiO₂/largely crystalline HfO₂ with an oxide layer of 75% P and 25% In", "family": "dipole layers between amorphous silica and largely crystalline hafnia", "design": {"dopant": "P", "codopant": "In", "share": 25}, "added_cations_1e14_per_cm2": {"In": 1.81, "P": 5.44}, "method": "Learned potentials made this structure. NEP89 quenched the two films, and PET-MAD relaxed them, and then, with every mass set to 25 u, melted the middle of the stack at 5000 K, held it at 3200 K for 4.5 ps, cooled it to 1400 K in 9 ps and then to 100 K, and relaxed it. r²SCAN at 500 eV (PAW, Γ point, dipole correction) then relaxed it for up to 12 steps, towards 0.12 eV/Å. Atoms tagged 0 stayed where the potentials put them, and those tagged 2 moved as one body. The undoped stacks' and crystalline oxides' values were calculated beforehand in the DFT code, with the same PAW files. A threshold shift is the vacuum step of a blank, which is the same stack with a layer of HfO₂, less this stack's. In trials with P alone, no chain of bonds joined the silica to the hafnia in 3 of 16 cells. The shift of such a cell is that of two separate faces with the oxide between them, and not of a bonded gate stack.", "check_against_measurements": "This method missed its check: for six elements, differences between mean shifts were 0.32 V off, where 0.25 was allowed and predicting no change gives 0.44. That supports a large change's direction, and not its size. The other quantities are unchecked. No measured shift was compared for In. No measured shift was compared for P.", "limits": "There is no silicon channel, gate metal or fixed charge, and the layer was put at the interface by hand. The potentials have no explicit long-range electrostatics. PET-MAD's energies favour large dipoles more than r²SCAN's do, so it probably exaggerates differences between layers. The slab's free faces can set its gap. The melt's height is fixed by an assumed volume for each oxide, which the added thickness mostly repeats.", "note": "This is one small glass. Its step scatters from glass to glass by 0.6 to 1.2 V, depending on the layer, so only the mean of many is a prediction. A state's shares are as the DFT code divides it among the atoms, and another division would give other shares.", "zero_of_the_shifts": "The blank only adds HfO₂ to HfO₂, which should shift nothing, yet its vacuum step lies 0.26 ± 0.05 V from that of the stack with no layer, for an unknown cause. So the zero of these shifts is unsure by about that much, and those from the blank were mostly more negative than the measured ones.", "threshold_shift_of_all_cells_V": {"mean": -0.354, "standard_error": 0.098, "cells": 124, "mean_from_the_stack_with_no_layer": -0.081}, "r2SCAN": {"vacuum_step_hafnia_less_silica_eV": -3.006, "slab_gap_eV": 3.076, "highest_filled_state_shares": {"O": 0.93, "Si": 0.01, "Hf": 0.01, "In": 0.0, "P": 0.05}, "lowest_empty_state_shares": {"O": 0.39, "Si": 0.0, "Hf": 0.61, "In": 0.0, "P": 0.0}, "threshold_shift_V": 1.711, "largest_force_left_eV_per_angstrom": 0.091, "dopants": {"In": {"effective_coordination_number": 5.32, "oxygen_bond_angstrom": 2.128, "share_of_its_oxygens_on_Si": 0.67, "share_of_its_oxygens_on_Hf": 0.11}, "P": {"effective_coordination_number": 3.89, "oxygen_bond_angstrom": 1.536, "share_of_its_oxygens_on_Si": 0.22, "share_of_its_oxygens_on_Hf": 0.61}}, "Si_O_Si_bridges": 41, "oxygens_on_one_Si": 14, "O_O_bonds": 0}, "structure_from_the_learned_potentials": {"cell_angstrom": [10.5, 10.5, 30.0], "elements": "O O Si O O O O Si O O O Si O O O Si O Si Si O O O O O O O Si O Si Si O O O Si O O Si O Si O Si O O O O Si O O Si O Si O O O O Si O O Si O O Si Si O O Si Si O Si Si O O O O Hf O O O O O O O O O Hf Hf O Hf Hf O O Hf O Hf O O O Hf O Hf Hf O O O O O O Hf Hf O O O Hf Hf O O Hf O Hf O O Hf O O O Hf O O O O Hf Hf O Hf O O O Hf O O O O Hf Hf O In P O O P O O O P P O O O O O O O O In P P O O O O", "tags": "10001001100001100100101100100110101011111001100111110011100001001111001122121112221222121112211211212121222122111212121122221221111222112111212111111111111111111111111111", "positions_angstrom": [[6.429, 8.763, 9.896], [10.329, 9.98, 5.461], [3.38, 1.358, 6.164], [6.757, 5.049, 8.358], [0.786, 9.454, 9.942], [6.169, 8.656, 5.66], [4.841, 9.188, 7.843], [3.638, 7.697, 11.762], [3.694, 6.149, 12.33], [3.032, 5.545, 5.235], [8.821, 7.913, 5.536], [7.364, 7.682, 6.204], [7.902, 3.769, 6.389], [8.592, 7.352, 10.321], [3.964, 5.919, 14.86], [0.332, 0.782, 6.279], [10.494, 8.426, 7.569], [3.393, 2.547, 9.109], [10.331, 9.633, 8.658], [9.469, 2.91, 8.385], [9.833, 1.578, 17.713], [4.723, 3.605, 8.985], [5.915, 5.124, 10.8], [4.48, 10.312, 10.299], [10.488, 4.592, 6.68], [1.016, 7.548, 5.27], [0.203, 3.25, 9.47], [3.54, 8.05, 5.898], [9.413, 3.357, 6.824], [6.634, 5.14, 12.237], [7.914, 4.178, 12.286], [0.295, 0.471, 7.882], [1.703, 2.567, 9.306], [10.304, 8.426, 5.939], [4.597, 8.598, 12.668], [1.853, 0.997, 5.843], [1.252, 9.511, 11.524], [7.112, 6.68, 12.51], [5.4, 3.029, 16.277], [9.886, 3.086, 10.843], [3.782, 0.744, 11.418], [9.912, 2.078, 5.957], [6.963, 6.157, 5.9], [7.212, 2.986, 10.107], [0.711, 4.784, 9.131], [3.625, 4.202, 6.002], [1.872, 6.428, 7.401], [2.084, 8.14, 11.824], [7.836, 8.381, 9.271], [4.054, 7.758, 10.153], [6.148, 4.114, 9.561], [0.049, 9.699, 12.509], [3.558, 1.579, 7.771], [3.666, 2.724, 5.312], [8.247, 1.554, 12.216], [4.896, 8.986, 9.486], [4.578, 1.062, 12.857], [4.324, 0.111, 5.697], [2.386, 6.914, 5.917], [5.187, 4.408, 6.369], [7.48, 7.823, 7.803], [8.428, 7.565, 11.926], [4.714, 9.126, 6.241], [2.556, 3.998, 7.225], [7.833, 9.032, 12.23], [9.47, 7.422, 14.521], [8.322, 2.869, 11.355], [3.758, 2.135, 10.639], [6.7, 4.818, 6.746], [1.29, 4.928, 7.637], [9.611, 7.048, 12.921], [8.78, 9.685, 9.102], [6.333, 5.72, 24.7], [1.083, 8.474, 22.94], [9.911, 8.743, 18.952], [1.075, 5.746, 22.748], [7.276, 7.211, 17.943], [0.663, 4.365, 19.052], [5.544, 9.141, 18.517], [4.587, 8.476, 22.928], [4.586, 0.501, 22.743], [6.334, 0.47, 24.696], [9.622, 4.588, 21.086], [2.831, 5.722, 24.694], [9.836, 9.594, 23.237], [8.082, 1.757, 24.333], [10.029, 1.807, 20.462], [8.082, 7.006, 24.33], [9.516, 3.278, 18.842], [2.882, 10.032, 21.08], [1.44, 0.681, 16.784], [4.583, 1.759, 24.327], [4.582, 3.225, 22.938], [1.049, 0.622, 20.737], [6.264, 4.6, 21.074], [9.833, 8.159, 24.765], [2.638, 6.779, 20.077], [8.102, 5.797, 20.639], [6.331, 8.161, 24.752], [4.667, 10.473, 20.295], [4.583, 7.011, 24.322], [9.152, 4.024, 17.009], [6.331, 2.911, 24.761], [4.61, 4.712, 18.863], [1.079, 3.222, 22.937], [9.83, 5.717, 24.7], [8.089, 8.471, 22.94], [8.249, 0.519, 20.595], [9.828, 4.341, 23.23], [9.83, 2.909, 24.758], [8.275, 9.744, 19.125], [5.634, 8.24, 15.569], [3.888, 5.332, 16.774], [2.83, 4.342, 23.23], [7.81, 4.72, 18.971], [2.836, 8.161, 24.751], [1.069, 5.577, 20.49], [9.836, 0.468, 24.709], [7.847, 5.391, 16.833], [2.74, 4.475, 21.142], [2.83, 2.91, 24.757], [2.836, 9.593, 23.226], [8.089, 0.495, 22.752], [4.584, 5.746, 22.744], [7.718, 2.225, 19.74], [1.081, 1.757, 24.329], [2.838, 0.469, 24.694], [3.842, 3.406, 16.497], [6.417, 10.018, 21.103], [2.423, 8.281, 16.474], [4.233, 5.72, 20.563], [6.333, 4.342, 23.232], [8.079, 3.218, 22.937], [1.08, 7.008, 24.329], [2.01, 1.649, 19.155], [0.331, 7.366, 17.695], [8.08, 5.745, 22.748], [4.294, 9.084, 16.551], [9.639, 7.032, 20.1], [4.29, 0.164, 15.242], [1.078, 0.499, 22.748], [9.926, 9.682, 17.032], [6.34, 9.594, 23.226], [6.012, 3.225, 19.37], [4.738, 7.066, 17.731], [8.94, 0.05, 13.394], [5.234, 0.871, 14.236], [6.044, 2.325, 17.552], [1.179, 9.911, 18.965], [1.285, 7.22, 16.516], [5.573, 2.272, 14.836], [1.962, 5.858, 16.724], [2.314, 0.23, 11.753], [5.944, 7.634, 18.561], [2.062, 0.482, 18.185], [0.519, 7.332, 15.178], [5.526, 4.799, 13.367], [9.915, 0.959, 15.206], [10.022, 9.752, 21.012], [4.863, 1.845, 20.139], [3.118, 3.954, 13.462], [5.926, 7.103, 20.023], [8.608, 6.296, 15.309], [6.379, 8.521, 13.696], [3.966, 5.137, 13.495], [10.229, 0.601, 16.613], [6.078, 4.569, 16.284], [6.545, 0.129, 14.118], [3.5, 10.47, 18.118], [8.657, 8.795, 14.671]]}, "structure_after_r2SCAN": {"cell_angstrom": [10.5, 10.5, 30.0], "elements": "O O Si O O O O Si O O O Si O O O Si O Si Si O O O O O O O Si O Si Si O O O Si O O Si O Si O Si O O O O Si O O Si O Si O O O O Si O O Si O O Si Si O O Si Si O Si Si O O O O Hf O O O O O O O O O Hf Hf O Hf Hf O O Hf O Hf O O O Hf O Hf Hf O O O O O O Hf Hf O O O Hf Hf O O Hf O Hf O O Hf O O O Hf O O O O Hf Hf O Hf O O O Hf O O O O Hf Hf O In P O O P O O O P P O O O O O O O O In P P O O O O", "tags": "10001001100001100100101100100110101011111001100111110011100001001111001122121112221222121112211211212121222122111212121122221221111222112111212111111111111111111111111111", "positions_angstrom": [[6.391, 8.734, 9.887], [10.329, 9.98, 5.461], [3.38, 1.358, 6.164], [6.757, 5.049, 8.358], [0.739, 9.444, 9.965], [6.169, 8.656, 5.66], [4.841, 9.188, 7.843], [3.547, 7.63, 11.656], [3.54, 6.043, 12.109], [3.032, 5.545, 5.235], [8.821, 7.913, 5.536], [7.364, 7.682, 6.204], [7.902, 3.769, 6.389], [8.56, 7.314, 10.241], [3.631, 5.856, 14.63], [0.332, 0.782, 6.279], [10.494, 8.426, 7.569], [3.368, 2.575, 9.066], [10.331, 9.633, 8.658], [9.469, 2.91, 8.385], [9.449, 1.52, 17.579], [4.723, 3.605, 8.985], [5.866, 5.14, 10.761], [4.416, 10.271, 10.261], [10.488, 4.592, 6.68], [1.016, 7.548, 5.27], [0.186, 3.284, 9.466], [3.54, 8.05, 5.898], [9.413, 3.357, 6.824], [6.569, 5.154, 12.191], [7.848, 4.195, 12.273], [0.295, 0.471, 7.882], [1.679, 2.593, 9.281], [10.304, 8.426, 5.939], [4.52, 8.466, 12.608], [1.853, 0.997, 5.843], [1.197, 9.492, 11.534], [7.049, 6.693, 12.447], [5.115, 3.016, 16.037], [9.859, 3.138, 10.845], [3.701, 0.726, 11.326], [9.912, 2.078, 5.957], [6.963, 6.157, 5.9], [7.197, 3.011, 10.079], [0.696, 4.814, 9.134], [3.625, 4.202, 6.002], [1.872, 6.428, 7.401], [2.016, 8.114, 11.804], [7.809, 8.403, 9.246], [3.981, 7.732, 10.067], [6.134, 4.124, 9.534], [0.033, 9.692, 12.572], [3.558, 1.579, 7.771], [3.666, 2.724, 5.312], [8.163, 1.578, 12.148], [4.866, 8.956, 9.454], [4.536, 0.993, 12.738], [4.324, 0.111, 5.697], [2.386, 6.914, 5.917], [5.187, 4.408, 6.369], [7.48, 7.823, 7.803], [8.359, 7.552, 11.821], [4.714, 9.126, 6.241], [2.556, 3.998, 7.225], [7.779, 9.032, 12.085], [9.276, 7.382, 14.399], [8.291, 2.907, 11.32], [3.714, 2.127, 10.588], [6.7, 4.818, 6.746], [1.29, 4.928, 7.637], [9.528, 7.031, 12.822], [8.77, 9.696, 9.101], [5.826, 5.695, 24.428], [0.576, 8.449, 22.667], [9.441, 8.736, 18.708], [0.567, 5.721, 22.476], [6.977, 7.205, 17.816], [0.195, 4.359, 18.813], [5.157, 9.087, 18.299], [4.08, 8.45, 22.656], [4.078, 0.475, 22.471], [5.826, 0.444, 24.423], [9.125, 4.57, 20.828], [2.323, 5.696, 24.422], [9.328, 9.568, 22.965], [7.574, 1.732, 24.06], [9.536, 1.785, 20.277], [7.574, 6.98, 24.058], [9.058, 3.243, 18.666], [2.384, 9.998, 20.844], [1.046, 0.643, 16.574], [4.076, 1.733, 24.054], [4.074, 3.199, 22.665], [0.561, 0.609, 20.476], [5.78, 4.566, 20.823], [9.325, 8.133, 24.492], [2.181, 6.78, 19.822], [7.606, 5.808, 20.369], [5.823, 8.136, 24.479], [4.166, 10.45, 20.062], [4.075, 6.985, 24.049], [8.71, 3.914, 16.81], [5.823, 2.886, 24.489], [4.132, 4.644, 18.63], [0.571, 3.196, 22.664], [9.323, 5.691, 24.428], [7.582, 8.445, 22.667], [7.752, 0.489, 20.331], [9.321, 4.315, 22.958], [9.322, 2.884, 24.485], [7.807, 9.759, 18.841], [5.38, 8.196, 15.427], [3.568, 5.274, 16.523], [2.322, 4.317, 22.958], [7.362, 4.696, 18.735], [2.329, 8.135, 24.479], [0.563, 5.613, 20.205], [9.329, 0.443, 24.437], [7.516, 5.36, 16.633], [2.24, 4.476, 20.88], [2.323, 2.885, 24.485], [2.328, 9.568, 22.954], [7.581, 0.47, 22.48], [4.077, 5.72, 22.472], [7.252, 2.211, 19.533], [0.574, 1.732, 24.057], [2.33, 0.444, 24.421], [3.547, 3.362, 16.175], [5.926, 9.974, 20.841], [2.174, 8.274, 16.376], [3.74, 5.686, 20.29], [5.826, 4.317, 22.959], [7.572, 3.192, 22.665], [0.572, 6.982, 24.056], [1.565, 1.619, 18.93], [0.058, 7.375, 17.576], [7.573, 5.72, 22.476], [4.049, 9.091, 16.348], [9.202, 7.005, 19.871], [4.173, 0.217, 15.139], [0.571, 0.474, 22.476], [9.523, 9.659, 16.815], [5.832, 9.568, 22.954], [5.547, 3.189, 19.14], [4.446, 6.97, 17.524], [8.816, 0.021, 13.239], [5.156, 0.85, 14.115], [5.667, 2.296, 17.347], [0.743, 9.879, 18.739], [1.03, 7.233, 16.408], [5.49, 2.276, 14.641], [1.663, 5.851, 16.588], [2.253, 0.218, 11.728], [5.597, 7.588, 18.36], [1.652, 0.437, 17.977], [0.296, 7.374, 15.069], [5.43, 4.885, 13.312], [9.522, 1.006, 15.056], [9.535, 9.72, 20.738], [4.403, 1.813, 19.915], [3.13, 3.795, 13.201], [5.542, 7.059, 19.826], [8.428, 6.24, 15.185], [6.306, 8.487, 13.598], [3.837, 5.066, 13.28], [9.838, 0.589, 16.439], [5.752, 4.564, 16.102], [6.453, 0.087, 14.062], [3.097, 10.446, 17.948], [8.41, 8.723, 14.542]]}, "run_times": ["melt and quench of 2 cells with the learned potential PET-MAD, 64 runs (170 atoms): 2,141 to 4,055 s each on 4 vCPUs (AMD EPYC, Intel Xeon).", "r²SCAN relaxation, 128 runs (170 atoms): 120 to 1,456 s each on 16 vCPUs (AMD EPYC, Intel Xeon).", "HSE06 single point, 4 runs (170 atoms): 403 to 1,291 s each on 16 vCPUs (AMD EPYC, Intel Xeon)."]}